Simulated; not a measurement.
{"formula": "V2AuGa", "space_group": "P4/nmm", "property": "relaxed structure and formation energy", "method": {"name": "r²SCAN", "program": "our DFT code", "known_error": "On magnetic metals in our tests, it missed measured formation enthalpies by 0.08 eV per atom and volumes by 2% on average. Its competing phases and elements may have used any of our builds. Put on one zero, their energies agreed within 0.13 meV per atom in nine of ten, but about one magnetic run in fifty ended in another state."}, "notes": ["A learned potential took the relaxation's first steps, and DFT finished it. No distortion of lower symmetry was looked for, except any that an order of spins or orbitals brings, so the crystal may be unstable against one.", "The values with spin–orbit coupling rest on a further run, with no atom moved and the spins started along c. All the others leave it out. In our tests on six compounds, our DFT code and VASP differed by 0.01 eV per atom on average in the coupling's effect on the formation energy.", "The hull is built from a list of measured and predicted phases of these elements, in the same method. Most of those were relaxed by a learned potential and then loosely by DFT, which in a few left the potential's cell as it was.", "In our tests the cohesive energies of 22 transition metals missed by 0.4 eV per atom on average, and a compound carries its elements' errors in proportion.", "The states at the Fermi level are averaged over about 0.1 eV.", "A label such as V1 counts that element's sites, in the structure's order.", "The formation energy is relative to bcc V, fcc Au and α-Ga.", "Our list of phases has no other structure of this formula, so none was compared.", "r²SCAN can give a metal moments that are too large, or that the real one lacks, and can choose the wrong order.", "r²SCAN's large moments on V made several metals' volumes over 5% too large in our tests."], "caution": "Some of these results are doubtful; see the notes after them.", "structure": {"origin_choice": 2, "cell": {"a": 3.306, "c": 11.2}, "sites": [["V", "2c", 0.25, 0.25, 0.0621], ["V", "2c", 0.25, 0.25, 0.3012], ["Au", "2c", 0.25, 0.25, 0.5729], ["Ga", "2c", 0.25, 0.25, 0.8237]], "relaxed_in": "r²SCAN", "before_relaxation": {"source": "a calculated one from the Alexandria database", "space_group": "P4/nmm", "origin_choice": 2, "cell": {"a": 3.008, "c": 13.281}, "sites": [["V", "2c", 0.25, 0.25, 0.0443], ["V", "2c", 0.25, 0.25, 0.2882], ["Au", "2c", 0.25, 0.25, 0.5792], ["Ga", "2c", 0.25, 0.25, 0.8353]]}}, "values": {"formation_energy_eV_per_atom": -0.192, "energy_above_hull_meV_per_atom": 54, "cohesive_energy_eV_per_atom": 4.09, "band_gap_eV": 0.0, "states_at_fermi_level_per_eV_per_atom": 0.76, "unenhanced_sommerfeld_coefficient_mJ_per_K2_per_mol_of_atoms": 1.79, "density_g_per_cm3": 10.0, "volume_Å3_per_atom": 15.31, "magnetic_order": "antiferromagnetic", "kind_of_order_is_decided_in_this_method": true, "net_moment_μB_per_formula_unit": 0.0, "formation_energy_with_spin_orbit_eV_per_atom": -0.202, "band_gap_with_spin_orbit_eV": 0.0, "states_at_fermi_level_with_spin_orbit_per_eV_per_atom": 0.77, "dimensions_of_bonding": 3, "is_polar": false, "nearest_neighbours_Å": {"V–Ga": 2.67, "V–V": 2.68, "V–Au": 2.73}, "neighbours": {"V1": "5 Ga at 2.67 Å and 9 V (1 at 2.68, 4 at 2.72 and 4 at 3.31 Å)", "V2": "5 V (1 at 2.68 and 4 at 3.31 Å), 4 Ga at 2.72 Å and 5 Au (4 at 2.73 and 1 at 3.04 Å)", "Au": "5 V (4 at 2.73 and 1 at 3.04 Å), 1 Ga at 2.81 Å and 4 Au at 2.85 Å", "Ga": "9 V (5 at 2.67 and 4 at 2.72 Å) and 1 Au at 2.81 Å"}, "shortest_distances_of_other_pairs_Å": {"Ga–Ga": 3.31}, "lowest_mixture_of_other_formulas": [{"formula": "VAu2", "space_group": "Immm", "share_of_atoms": 0.375, "formation_energy_eV_per_atom": -0.168, "structure_is_from": "the Materials Project"}, {"formula": "VGa", "space_group": "P4/mmm", "share_of_atoms": 0.375, "formation_energy_eV_per_atom": -0.301, "structure_is_by_analogy": true}, {"formula": "V3Ga", "space_group": "Fm-3m", "share_of_atoms": 0.25, "formation_energy_eV_per_atom": -0.278, "structure_is_from": "our own calculations"}], "energy_above_that_mixture_meV_per_atom": 54}, "notes_on_the_results": {"notes": ["The crystal's relaxation moved far from the starting structure."]}, "run_times": {"relaxation_and_ground_state": ["The learned potential PET-OMat, first guess at the structure, which DFT may not use (8 atoms): 7 s on 4 vCPUs (Intel Xeon).", "Our DFT code, r²SCAN single point, 16 runs: from 8 s (8 atoms, 256 k-points, light settings) to 55 s (8 atoms, 726 k-points, spin-polarised) on 4 vCPUs (Intel Xeon), summing to 7.2 min.", "Our DFT code, r²SCAN single point, 6 runs (16 atoms, spin-polarised): from 12 s to 26 s (both of those: 128 k-points, light settings) on 16 vCPUs (Intel Xeon), summing to 2.0 min.", "Our DFT code, r²SCAN relaxation, 4 runs (spin-polarised): from 13 s (8 atoms, 324 k-points, 4 steps) to 39 s (8 atoms, 288 k-points, 10 steps) on 16 vCPUs (Intel Xeon), summing to 99 s.", "Our DFT code, r²SCAN single point with band energies (8 atoms, 726 k-points, bands at 164 k-points, spin-polarised): 11 s on 16 vCPUs (AMD EPYC).", "Our DFT code, r²SCAN single point with density of states (8 atoms, 144 k-points, 1,152-point k-mesh for the density of states, spin-polarised): 21 s on 16 vCPUs (Intel Xeon).", "Our DFT code, r²SCAN+SOC single point with density of states (8 atoms, 144 k-points, 1,152-point k-mesh for the density of states): 39 s on 16 vCPUs (Intel Xeon).", "Together these used 1.8 vCPU-hours."]}}